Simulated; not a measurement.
{"molecule": "MoCl3(OMe)", "what": "How trichloro(methoxo)molybdenum ionises, takes up an electron and breaks into ions, in the gas", "formula": "CH3Cl3MoO", "ligands": {"OMe": "methoxo"}, "about": "Each species is calculated as one molecule in vacuum, in its lowest form found. Molecules are chosen to fill series, and some have never been made.", "series": ["The ions of MCl3(OMe), in the gas", "The ions of MoCl3X, in the gas", "The ions of MoClₙ(OMe), in the gas", "The ions of MoCl₄₋ₙ(OMe)ₙ, in the gas", "Ions by the loss of Cl from MCl3(OMe), in the gas", "Ions by the loss of Cl from MoCl3X, in the gas", "Ions by the loss of Cl from MoClₙ(OMe), in the gas", "Ions by the loss of OMe from MCl3(OMe), in the gas", "Ions by the loss of X from MoCl3X, in the gas", "Ions by the loss of OMe from MoClₙ(OMe), in the gas"], "method": {"program": "PySCF 2.15.1, with density fitting. Our own code converges most of its orbitals, by direct minimisation, moves the atoms, and does some of its sums in a faster order.", "structures": "Relaxed in ωB97X-D3(BJ) and def2-TZVP (def2-SVP on C and H past 12 atoms), with core potentials beyond Kr, and with diffuse s and p functions for an anion. Differences of its forces gave the harmonic vibrations. Hirshfeld's charges and spins rest on spherical, spin-restricted Hartree–Fock atoms in their ground configurations, with fractional fillings.", "search": "A neutral's shapes, conformers and spins were searched with the learned potential OrbMol-v2, and then with DFT. Each ion was relaxed in its likely spins, first in def2-SVP, from the neutral's structure, from forms that the potential proposed and, with up to 8 atoms, from stretched and bent ones. It's the lowest form that any start reached, even if its bonds changed. Other isomers weren't searched for, and may lie lower.", "energies": "Differences of single points on those structures, with all electrons and scalar relativity (X2C), in x2c-TZVPPall with diffuse s, p and d functions (on H, x2c-TZVPall with a diffuse s). Each electronic state is the lowest found in ωB97X-D3(BJ), and the other methods start from it. Open shells are unrestricted, and so is a singlet where that was found to lower it. The main method is ωB97M-V, whose VV10 term is added after convergence, and B2GP-PLYP is a double hybrid. Each species has the spin that is lowest in ωB97M-V, unless all three other functionals put another lower. PBE0, and r²SCAN more so, tend to spread a hole or an extra electron too widely, which makes such ions too stable. An anion counts only if it holds its electron, in ωB97M-V and at its own structure, since the energy of one that doesn't depends on the basis.", "CCSD(T)": "On BHandHLYP's determinant of the same state, in x2c-QZVPPall with diffuse s to f functions (on H, x2c-TZVPPall with diffuse s and p). The empty orbitals are cut to the natural ones with fillings over about 10⁻⁴, and MP2 adds the rest. The valence is correlated, with the outer core of groups 1 to 12 and the filled d shell of groups 13 and 14. It isn't extrapolated to a complete basis.", "shared_terms": "Every method's value includes the same spin–orbit shift, from two-component X2C with Boettger's screening, in a split-valence basis, with 30% exact and 70% non-collinear Slater exchange, whose spin part is scaled where a transition metal's spin would otherwise change. In tests that scaling itself lowered a state by up to 0.14 eV (2% of an ionisation energy), and which states had it isn't recorded. The shift can also miss much of a degenerate level's lowering, which matters most in small radicals of heavy metals. Adiabatic values and thresholds are for 0 K, with the same unscaled zero-point energies. Vertical ones have none. An affinity is positive where the anion lies below the neutral.", "neutrals_whose_search_was_refined_in_PBE0-D3(BJ)_in_dft": ["MoCl3", "OCH3"]}, "checks_against_measurements": ["On 24 measured vertical ionisation energies of transition metals' compounds (d⁰ and d¹⁰ halides and oxides, metallocenes and two carbonyls), ωB97M-V is off by a mean of 0.22 eV (2.3%), which passes the limit of 5% that was set beforehand, as do its trends. It had no case like this one, so this counts as unchecked.", "On 23 measured adiabatic ionisation energies of transition metals' compounds (small oxides, carbonyls, Cp compounds and three monofluorides), ωB97M-V is off by a mean of 0.22 eV (2.9%), which passes the limit of 5% that was set beforehand, as do its trends. It had no case like this one, so this counts as unchecked.", "On 36 measured adiabatic electron affinities of transition metals' compounds (mostly oxides and carbonyls, with only two halides), ωB97M-V is off by a mean of 0.20 eV (9.8%), which passes the limit of 12% that was set beforehand, as do its trends. It had no case like this one, so this counts as unchecked.", "On 14 measured vertical detachment energies (two thirds of them of metal halides' closed-shell anions), ωB97M-V is off by a mean of 0.13 eV (2.7%), but that is too few to judge. It gave no value for 1 more. Its mean signed error is -2.0%, and its largest is 0.22 eV. Its differences between related molecules are 17% off, and 5 of the 5 that are clearly not zero have the right sign. The other methods' mean errors are PBE0-D3(BJ) 11.1% on 14, r²SCAN-D4 15.0% on 14, B2GP-PLYP-D3(BJ) 5.4% on 14, CCSD(T) 1.2% on 14.", "On 16 measured thresholds of dissociative ionisation (of halomethanes, three hydrides and three carbonyls), ωB97M-V is off by a mean of 0.25 eV (2.1%), which passes the limit of 3% that was set beforehand, as do its trends. It had no case like this one, so this counts as unchecked.", "Vertical affinities and the other thresholds have no check of their own."], "check_of_the_search": "120 of these molecules, of up to 25 atoms, were drawn at random and calculated again from other starts, with twice the search. Of 63 main-group ones, 59 kept their ionisation energies and adiabatic affinity within 0.05 eV (about 0.5% of an ionisation energy), and in 1 a value changed by over 0.2 eV or only one search found the ion. Of 57 with a transition metal, 54 kept their ionisation energies and adiabatic affinity within 0.05 eV (about 0.5% of an ionisation energy), and in none a value changed by over 0.2 eV or only one search found the ion.", "check_in_a_second_code": "Psi4 1.11 repeated ωB97M-V's single points for 56 small molecules drawn at random, from its own first guess and with no search for the electronic state. Of 99 adiabatic ionisation energies and affinities, 88 agree within 0.02 eV (about 0.2% of an ionisation energy, or 1% of an affinity), and 9 differ by over 0.1 eV. In 8 of those Psi4's total energies are the higher, as they would be if it stopped in a higher state. The median difference is 0.3 meV. ", "ionisation": {"vertical_ionisation_energy": {"eV": {"ωB97M-V": 8.59, "PBE0-D3(BJ)": 8.38, "r²SCAN-D4": 8.07, "B2GP-PLYP-D3(BJ)": 8.11, "CCSD(T)": 8.31}, "agreement": "They agree on its sign, and span 0.52 eV (6% of ωB97M-V's).", "of_which_eV": {"spin–orbit": -0.01}}, "adiabatic_ionisation_energy": {"eV": {"ωB97M-V": 8.21, "PBE0-D3(BJ)": 8.04, "r²SCAN-D4": 7.84, "B2GP-PLYP-D3(BJ)": 7.84, "CCSD(T)": 8.02}, "agreement": "They agree on its sign, and span 0.37 eV (5% of ωB97M-V's).", "of_which_eV": {"zero-point": 0.01, "spin–orbit": 0.0}}, "the_ion's_relaxation_from_the_neutral's_structure_in_ωB97M-V_eV": -0.4, "the_orbital_that_is_emptied_in_ωB97M-V": {"percent_on": {"Mo 4d": 60, "Cl 3p": 31, "O 2p": 5}, "rms_radius_Å": 1.7, "without_that_electron_it_is_a": "doublet"}}, "attachment": {"vertical_electron_affinity": {"eV": {"ωB97M-V": 1.47, "PBE0-D3(BJ)": 1.35, "r²SCAN-D4": 1.14, "B2GP-PLYP-D3(BJ)": 1.26, "CCSD(T)": 1.38}, "agreement": "They agree on its sign, and span 0.33 eV (22% of ωB97M-V's).", "of_which_eV": {"spin–orbit": 0.01}}, "adiabatic_electron_affinity": {"eV": {"ωB97M-V": 2.48, "PBE0-D3(BJ)": 2.28, "r²SCAN-D4": 2.16, "B2GP-PLYP-D3(BJ)": 2.24, "CCSD(T)": 2.4}, "agreement": "They agree on its sign, and span 0.32 eV (13% of ωB97M-V's).", "of_which_eV": {"zero-point": 0.03, "spin–orbit": 0.0}}, "anion's_vertical_detachment_energy": {"eV": {"ωB97M-V": 3.36, "PBE0-D3(BJ)": 3.17, "r²SCAN-D4": 2.91, "B2GP-PLYP-D3(BJ)": 3.08, "CCSD(T)": 3.21}, "agreement": "They agree on its sign, and span 0.45 eV (13% of ωB97M-V's).", "of_which_eV": {"spin–orbit": -0.01}}, "the_ion's_relaxation_from_the_neutral's_structure_in_ωB97M-V_eV": -0.98, "the_extra_electron's_orbital_in_the_relaxed_anion_in_ωB97M-V": {"percent_on": {"Mo 4d": 68, "Cl 3p": 22, "O 2p": 4, "beyond the free atoms' filled and partly filled shells": 5}, "rms_radius_Å": 1.6, "without_that_electron_it_is_a": "triplet"}}, "breaking": {"a_threshold_is": "The least energy that an electron has to bring, for two parts at rest in their lowest forms. An ion can appear later than that, since no barrier or rate of breaking is calculated, and attachment happens only at the molecule's resonances, which aren't calculated either. A negative threshold means that the step gives out energy. To break a bond into neutrals or an ion pair, an electron usually has to excite the molecule first, which can take several eV more than the energy given. Only the breaks that are listed were calculated, and another, such as one within a ligand or the loss of H2 or HX, may need less.", "breaks": [{"parts": [{"species": "MoCl2(OMe)", "name": "dichloro(methoxo)molybdenum", "spins": {"MoCl2(OMe)": "quartet", "MoCl2(OMe)⁺": "triplet", "MoCl2(OMe)⁻": "quintet"}, "in_ωB97M-V_eV": {"adiabatic ionisation energy": 8.07, "adiabatic electron affinity": 1.72}}, {"species": "Cl", "name": "chlorine atom", "spins": {"Cl": "doublet", "Cl⁺": "triplet", "Cl⁻": "singlet"}, "in_ωB97M-V_eV": {"adiabatic ionisation energy": 12.99, "adiabatic electron affinity": 3.59}}], "thresholds": [{"bond dissociation energy at 0 K": "MoCl3(OMe) → MoCl2(OMe) + Cl", "eV": {"ωB97M-V": 3.33, "PBE0-D3(BJ)": 3.39, "r²SCAN-D4": 3.59, "B2GP-PLYP-D3(BJ)": 3.46, "CCSD(T)": 3.34}, "agreement": "They agree on its sign, and span 0.26 eV (8% of ωB97M-V's).", "of_which_eV": {"zero-point": -0.04, "spin–orbit": -0.04}}, {"dissociative ionisation": "e⁻ + MoCl3(OMe) → MoCl2(OMe)⁺ + Cl + 2 e⁻", "eV": {"ωB97M-V": 11.39, "PBE0-D3(BJ)": 11.37, "r²SCAN-D4": 11.4, "B2GP-PLYP-D3(BJ)": 11.29, "CCSD(T)": 11.29}, "agreement": "They agree on its sign, and span 0.11 eV (1% of ωB97M-V's).", "of_which_eV": {"zero-point": -0.04, "spin–orbit": -0.04}, "dissociation_energy_of_MoCl3(OMe)⁺_into_these_in_ωB97M-V_eV": 3.18}, {"dissociative ionisation": "e⁻ + MoCl3(OMe) → MoCl2(OMe) + Cl⁺ + 2 e⁻", "eV": {"ωB97M-V": 16.31, "PBE0-D3(BJ)": 16.37, "r²SCAN-D4": 16.61, "B2GP-PLYP-D3(BJ)": 16.35, "CCSD(T)": 16.24}, "agreement": "They agree on its sign, and span 0.37 eV (2% of ωB97M-V's).", "of_which_eV": {"zero-point": -0.04, "spin–orbit": -0.01}, "dissociation_energy_of_MoCl3(OMe)⁺_into_these_in_ωB97M-V_eV": 8.1}, {"dissociative attachment": "e⁻ + MoCl3(OMe) → MoCl2(OMe)⁻ + Cl", "eV": {"ωB97M-V": 1.6, "PBE0-D3(BJ)": 1.77, "r²SCAN-D4": 2.01, "B2GP-PLYP-D3(BJ)": 1.86, "CCSD(T)": 1.64}, "agreement": "They agree on its sign, and span 0.41 eV (26% of ωB97M-V's).", "of_which_eV": {"zero-point": -0.08, "spin–orbit": -0.04}, "dissociation_energy_of_MoCl3(OMe)⁻_into_these_in_ωB97M-V_eV": 4.08}, {"dissociative attachment": "e⁻ + MoCl3(OMe) → MoCl2(OMe) + Cl⁻", "eV": {"ωB97M-V": -0.26, "PBE0-D3(BJ)": -0.13, "r²SCAN-D4": 0.02, "B2GP-PLYP-D3(BJ)": -0.05, "CCSD(T)": -0.19}, "agreement": "They leave its sign open, as one is within 0.05 eV of zero, and span 0.28 eV (108% of ωB97M-V's).", "of_which_eV": {"zero-point": -0.04, "spin–orbit": 0.0}, "dissociation_energy_of_MoCl3(OMe)⁻_into_these_in_ωB97M-V_eV": 2.22}, {"ion pair": "e⁻ + MoCl3(OMe) → MoCl2(OMe)⁺ + Cl⁻ + e⁻", "eV": {"ωB97M-V": 7.81, "PBE0-D3(BJ)": 7.85, "r²SCAN-D4": 7.83, "B2GP-PLYP-D3(BJ)": 7.78, "CCSD(T)": 7.77}, "agreement": "They agree on its sign, and span 0.08 eV (1% of ωB97M-V's).", "of_which_eV": {"zero-point": -0.04, "spin–orbit": 0.0}}]}, {"parts": [{"species": "MoCl3", "name": "molybdenum trichloride", "spins": {"MoCl3": "quartet", "MoCl3⁺": "triplet", "MoCl3⁻": "quintet"}, "in_ωB97M-V_eV": {"adiabatic ionisation energy": 9.11, "adiabatic electron affinity": 2.52}}, {"species": "OCH3", "name": "methoxy radical", "spins": {"OCH3": "doublet", "OCH3⁺": "singlet", "OCH3⁻": "singlet"}, "in_ωB97M-V_eV": {"adiabatic ionisation energy, to OCH3⁺ (rearranged)": 7.17, "adiabatic electron affinity": 1.46}, "notes": ["OCH3⁺ has 1 stretched or broken C–H bond (1.89 Å) and 1 new O–H contact at a bonding distance (0.98 Å).", "In the search's def2-SVP, the lowest form with the neutral's bonds is a triplet 3.5 eV higher, which may not be a minimum."]}], "thresholds": [{"bond dissociation energy at 0 K": "MoCl3(OMe) → MoCl3 + OCH3", "eV": {"ωB97M-V": 3.18, "PBE0-D3(BJ)": 3.16, "r²SCAN-D4": 3.32, "B2GP-PLYP-D3(BJ)": 3.44, "CCSD(T)": 3.35}, "agreement": "They agree on its sign, and span 0.28 eV (9% of ωB97M-V's).", "of_which_eV": {"zero-point": -0.15, "spin–orbit": 0.0}}, {"dissociative ionisation": "e⁻ + MoCl3(OMe) → MoCl3⁺ + OCH3 + 2 e⁻", "eV": {"ωB97M-V": 12.29, "PBE0-D3(BJ)": 12.13, "r²SCAN-D4": 12.09, "B2GP-PLYP-D3(BJ)": 12.3, "CCSD(T)": 12.33}, "agreement": "They agree on its sign, and span 0.24 eV (2% of ωB97M-V's).", "of_which_eV": {"zero-point": -0.15, "spin–orbit": -0.01}, "dissociation_energy_of_MoCl3(OMe)⁺_into_these_in_ωB97M-V_eV": 4.08}, {"dissociative ionisation": "e⁻ + MoCl3(OMe) → MoCl3 + OCH3⁺ (rearranged) + 2 e⁻", "eV": {"ωB97M-V": 10.36, "PBE0-D3(BJ)": 10.52, "r²SCAN-D4": 10.76, "B2GP-PLYP-D3(BJ)": 10.61, "CCSD(T)": 10.49}, "agreement": "They agree on its sign, and span 0.40 eV (4% of ωB97M-V's).", "of_which_eV": {"zero-point": -0.04, "spin–orbit": 0.0}, "dissociation_energy_of_MoCl3(OMe)⁺_into_these_in_ωB97M-V_eV": 2.15}, {"dissociative attachment": "e⁻ + MoCl3(OMe) → MoCl3⁻ + OCH3", "eV": {"ωB97M-V": 0.66, "PBE0-D3(BJ)": 0.76, "r²SCAN-D4": 1.01, "B2GP-PLYP-D3(BJ)": 1.04, "CCSD(T)": 0.87}, "agreement": "They agree on its sign, and span 0.38 eV (58% of ωB97M-V's).", "of_which_eV": {"zero-point": -0.18, "spin–orbit": 0.0}, "dissociation_energy_of_MoCl3(OMe)⁻_into_these_in_ωB97M-V_eV": 3.14}, {"dissociative attachment": "e⁻ + MoCl3(OMe) → MoCl3 + OCH3⁻", "eV": {"ωB97M-V": 1.72, "PBE0-D3(BJ)": 1.78, "r²SCAN-D4": 1.93, "B2GP-PLYP-D3(BJ)": 1.94, "CCSD(T)": 1.81}, "agreement": "They agree on its sign, and span 0.22 eV (13% of ωB97M-V's).", "of_which_eV": {"zero-point": -0.18, "spin–orbit": 0.0}, "dissociation_energy_of_MoCl3(OMe)⁻_into_these_in_ωB97M-V_eV": 4.2}, {"ion pair": "e⁻ + MoCl3(OMe) → MoCl3⁻ + OCH3⁺ (rearranged) + e⁻", "eV": {"ωB97M-V": 7.84, "PBE0-D3(BJ)": 8.13, "r²SCAN-D4": 8.45, "B2GP-PLYP-D3(BJ)": 8.22, "CCSD(T)": 8.01}, "agreement": "They agree on its sign, and span 0.61 eV (8% of ωB97M-V's).", "of_which_eV": {"zero-point": -0.07, "spin–orbit": 0.0}}]}], "notes": ["In ωB97M-V the lowest dissociative ionisation here is e⁻ + MoCl3(OMe) → MoCl3 + OCH3⁺ (rearranged) + 2 e⁻, at 10.36 eV. It's the lowest in the other methods too.", "Of the thresholds given, the lowest whose ion keeps its own bonds is e⁻ + MoCl3(OMe) → MoCl2(OMe)⁺ + Cl + 2 e⁻, at 11.39 eV.", "In ωB97M-V the lowest dissociative attachment here is e⁻ + MoCl3(OMe) → MoCl2(OMe) + Cl⁻, at -0.26 eV. It's the lowest in the other methods too."]}, "structures": [{"species": "MoCl3(OMe)", "spin": "triplet", "⟨S²⟩_in_ωB97M-V": 2.01, "spins_relaxed": ["singlet", "triplet"], "electronic_energies_of_other_low_spins_over_this_one_eV": {"singlet": {"ωB97M-V": 0.33, "PBE0-D3(BJ)": 0.35, "r²SCAN-D4": 0.38, "B2GP-PLYP-D3(BJ)": 0.36, "note": "This is a mixture of spins (⟨S²⟩ is 0.98 in ωB97M-V), so the pure singlet's gap may differ much. It's probably about twice as large."}}, "starts_relaxed": {"by the learned potential": 34, "by DFT": 3}, "in_ωB97X-D3(BJ)": {"parts": [{"part": "Mo", "count": 1, "Hirshfeld_charge_e": 0.69, "Hirshfeld_spin": 1.55}, {"part": "Cl", "count": 2, "distances_Å": {"Mo–Cl": 2.246}, "Hirshfeld_charge_e": -0.19, "Hirshfeld_spin": 0.1}, {"part": "Cl", "count": 1, "distances_Å": {"Mo–Cl": 2.255}, "Hirshfeld_charge_e": -0.2, "Hirshfeld_spin": 0.16}, {"part": "OMe", "count": 1, "distances_Å": {"Mo–O": 1.823}, "Hirshfeld_charge_e": -0.09, "Hirshfeld_spin": 0.09}], "angles_degrees": {"Cl–Mo–Cl": [102, 117], "Cl–Mo–O": [107, 113]}, "zero_point_energy_eV": 1.248, "atoms_Å": "Mo 0.000 0.000 0.000; Cl 0.228 -1.866 -1.229; Cl -1.797 0.982 -0.944; Cl -0.668 -0.268 2.128; C 1.518 2.454 -0.771; O 1.395 1.160 -0.180; H 2.251 2.395 -1.577; H 0.557 2.788 -1.165; H 1.867 3.147 -0.004"}}, {"species": "MoCl3(OMe)⁺", "spin": "doublet", "⟨S²⟩_in_ωB97M-V": 0.75, "spins_relaxed": ["doublet", "quartet"], "starts_relaxed": {"by the learned potential": 24, "by DFT": 3}, "in_ωB97X-D3(BJ)": {"parts": [{"part": "Mo", "count": 1, "Hirshfeld_charge_e": 0.86, "Hirshfeld_spin": 0.74}, {"part": "Cl", "count": 1, "distances_Å": {"Mo–Cl": 2.167}, "Hirshfeld_charge_e": 0.03, "Hirshfeld_spin": 0.03}, {"part": "Cl", "count": 2, "distances_Å": {"Mo–Cl": 2.178}, "Hirshfeld_charge_e": -0.01, "Hirshfeld_spin": 0.1}, {"part": "OMe", "count": 1, "distances_Å": {"Mo–O": 1.758}, "Hirshfeld_charge_e": 0.13, "Hirshfeld_spin": 0.03}], "angles_degrees": {"Cl–Mo–Cl": [104, 111], "Cl–Mo–O": [106, 118]}, "zero_point_energy_eV": 1.262, "atoms_Å": "Mo 0.000 0.000 0.000; Cl 0.625 -1.813 -1.010; Cl -2.169 0.196 -0.043; Cl 0.493 -0.093 2.120; C 0.544 2.949 -0.274; O 0.641 1.528 -0.587; H 1.206 3.457 -0.970; H -0.494 3.251 -0.415; H 0.865 3.088 0.759"}}, {"species": "MoCl3(OMe)⁻", "spin": "quartet", "⟨S²⟩_in_ωB97M-V": 3.76, "spins_relaxed": ["doublet", "quartet"], "electronic_energies_of_other_low_spins_over_this_one_eV": {"doublet": {"ωB97M-V": 0.48, "PBE0-D3(BJ)": 0.51, "r²SCAN-D4": 0.49, "B2GP-PLYP-D3(BJ)": 0.52, "note": "This is a mixture of spins (⟨S²⟩ is 1.33 in ωB97M-V), so the pure doublet's gap may differ much."}}, "starts_relaxed": {"by the learned potential": 40, "by DFT": 6}, "in_ωB97X-D3(BJ)": {"parts": [{"part": "Mo", "count": 1, "Hirshfeld_charge_e": 0.48, "Hirshfeld_spin": 2.51}, {"part": "Cl", "count": 1, "distances_Å": {"Mo–Cl": 2.328}, "Hirshfeld_charge_e": -0.36, "Hirshfeld_spin": 0.11}, {"part": "Cl", "count": 2, "distances_Å": {"Mo–Cl": 2.403}, "Hirshfeld_charge_e": -0.4, "Hirshfeld_spin": 0.14}, {"part": "OMe", "count": 1, "distances_Å": {"Mo–O": 1.898}, "Hirshfeld_charge_e": -0.3, "Hirshfeld_spin": 0.11}], "angles_degrees": {"Cl–Mo–Cl": [98, 99, 147], "Cl–Mo–O": [95, 99, 124]}, "zero_point_energy_eV": 1.219, "atoms_Å": "Mo 0.000 0.000 0.000; Cl 0.407 -1.980 -1.155; Cl -1.179 1.157 -1.746; Cl -0.064 -0.889 2.223; C 1.733 2.295 -0.691; O 1.288 1.368 0.269; H 2.127 1.789 -1.581; H 0.924 2.958 -1.014; H 2.539 2.895 -0.249"}}], "run_times": ["search over shapes, conformers and spins, with the learned potential OrbMol-v2, 2 runs (8 to 9 atoms): 23 to 26 s each on 4 vCPUs (AMD EPYC).", "ωB97X-D3(BJ) relaxations of a neutral species, with its vibrations, and its single points in four functionals and with spin–orbit coupling, and its ions at that structure, its Hartree–Fock orbitals and its dipole in small fields, in PySCF, 2 runs (8 to 9 atoms): 1,526 to 1,576 s each on 8 vCPUs (Intel Xeon).", "CCSD(T) in a quadruple-zeta basis, in PySCF, 6 runs (9 atoms): 1,996 to 4,922 s each on 32 vCPUs (AMD EPYC, Intel Xeon).", "search over the ions' shapes, conformers and spins, with the learned potential OrbMol-v2, 4 runs (4 to 9 atoms): 19 to 48 s each on 4 vCPUs (AMD EPYC).", "ωB97X-D3(BJ) relaxations of a cation, with its vibrations, and its single points in four functionals and with spin–orbit coupling, in PySCF, 2 runs (8 to 9 atoms): 927 to 1,260 s each on 8 vCPUs (AMD EPYC).", "ωB97X-D3(BJ) relaxations of an anion, with its vibrations, and its single points in four functionals and with spin–orbit coupling, in PySCF, 2 runs (8 to 9 atoms): 1,281 to 2,604 s each on 8 vCPUs (AMD EPYC, Intel Xeon).", "CCSD(T) in a quadruple-zeta basis, in PySCF, 12 runs (4 to 8 atoms): 510 to 2,518 s each on 16 vCPUs (AMD EPYC, Intel Xeon).", "ωB97X-D3(BJ) relaxations of a neutral species, with its vibrations, and its single points in four functionals and with spin–orbit coupling, and its ions at that structure, its Hartree–Fock orbitals and its dipole in small fields, in PySCF, 3 runs (1 to 5 atoms): 20 to 894 s each on 4 vCPUs (AMD EPYC).", "CCSD(T) in a quadruple-zeta basis, in PySCF, 6 runs (1 to 5 atoms): 6 to 30 s each on 4 vCPUs (AMD EPYC).", "ωB97X-D3(BJ) relaxations of a cation, with its vibrations, and its single points in four functionals and with spin–orbit coupling, in PySCF, 3 runs (1 to 5 atoms): 14 to 843 s each on 4 vCPUs (AMD EPYC).", "ωB97X-D3(BJ) relaxations of an anion, with its vibrations, and its single points in four functionals and with spin–orbit coupling, in PySCF, 3 runs (1 to 5 atoms): 13 to 785 s each on 4 vCPUs (AMD EPYC)."]}